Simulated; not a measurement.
{"formula": "Mn6GaC", "space_group": "R-3", "property": "relaxed structure and formation energy", "method": {"name": "r²SCAN", "program": "dft", "known_error": "On magnetic metals in our tests, it missed measured formation enthalpies by 0.08 eV per atom and volumes by 2% on average. Its competing phases and elements may have used any of our builds. Put on one zero, their energies agreed within 0.13 meV per atom in nine of ten, but about one magnetic run in fifty ended in another state."}, "notes": ["A learned potential took the relaxation's first steps, and DFT finished it. No distortion of lower symmetry was looked for, except any that an order of spins or orbitals brings, so the crystal may be unstable against one.", "The hull is built from a list of measured and predicted phases of these elements, in the same method. Most of those were relaxed by a learned potential and then loosely by DFT, which in a few left the potential's cell as it was.", "In our tests the cohesive energies of 22 transition metals missed by 0.4 eV per atom on average, and a compound carries its elements' errors in proportion.", "The states at the Fermi level are averaged over about 0.1 eV.", "Our list of phases has no other structure of this formula, so none was compared.", "r²SCAN can give a metal moments that are too large, or that the real one lacks, and can choose the wrong order.", "r²SCAN's large moments on Mn made several metals' volumes over 5% too large in our tests."], "values": {"formation_energy_eV_per_atom": -0.073, "energy_above_hull_meV_per_atom": 51, "cohesive_energy_eV_per_atom": 3.8, "band_gap_eV": 0.0, "states_at_fermi_level_per_eV_per_atom": 0.74, "unenhanced_sommerfeld_coefficient_mJ_per_K2_per_mol_of_atoms": 1.75, "density_g_per_cm3": 6.6, "volume_Å3_per_atom": 12.95, "magnetic_order": "antiferromagnetic", "kind_of_order_is_decided_in_this_method": true, "net_moment_μB_per_formula_unit": 0.0, "dimensions_of_bonding": 3, "is_polar": false, "nearest_neighbours_Å": {"Mn–C": 1.98, "Mn–Ga": 2.74}, "neighbours": {"Mn": "1 C at 1.98 Å, 10 Mn at 2.71 to 2.83 Å and 2 Ga at 2.74 and 2.77 Å", "Ga": "12 Mn (6 at 2.74 and 6 at 2.77 Å) [cuboctahedron]", "C": "6 Mn at 1.98 Å [CMn₆ octahedron]"}, "lowest_mixture_of_other_formulas": [{"formula": "Mn4C", "space_group": "Pm-3m", "share_of_atoms": 0.469, "formation_energy_eV_per_atom": -0.076, "structure_is_from": "our own calculations"}, {"formula": "Mn3Ga", "space_group": "I4/mmm", "share_of_atoms": 0.375, "formation_energy_eV_per_atom": -0.172, "structure_is_from": "the Materials Project"}, {"formula": "Mn3GaC", "space_group": "Pm-3m", "share_of_atoms": 0.156, "formation_energy_eV_per_atom": -0.159, "structure_is_from": "the Materials Project"}], "energy_above_that_mixture_meV_per_atom": 51}, "structure": {"cell": {"a": 7.322, "c": 6.692}, "sites": [["Mn", "18f", 0.0474, 0.2434, 0.6656], ["Ga", "3a", 0, 0, 0], ["C", "3b", 0, 0, 0.5]], "relaxed_in": "r²SCAN", "before_relaxation": {"source": "a calculated one from the Alexandria database", "space_group": "P-1", "cell": {"a": 4.471, "b": 4.564, "c": 4.587, "alpha": 99.71, "beta": 98.17, "gamma": 102.34}, "sites": [["Mn", "2i", 0.1227, 0.2776, 0.5875], ["Mn", "2i", 0.286, 0.5853, 0.1393], ["Mn", "2i", 0.4174, 0.8614, 0.717], ["Ga", "1a", 0, 0, 0], ["C", "1h", 0.5, 0.5, 0.5]]}}, "notes_on_the_results": {"notes": ["The crystal's relaxation began in space group P-1 with 8 atoms in the primitive cell, and ended within 0.03 Å of the higher symmetry of space group R-3.", "The formation energy is relative to antiferromagnetic δ-Mn (lower in r²SCAN than its usual form), α-Ga and graphite."]}, "run_times": {"relaxation_and_ground_state": ["The learned potential PET-OMat, first guess at the structure, which DFT may not use (8 atoms): 12 s on 4 vCPUs (AMD EPYC).", "r²SCAN single point (8 atoms, 5×5×5 k-mesh, spin-polarised): 24 s on 4 vCPUs (Intel Xeon).", "r²SCAN single point, 21 runs (light settings): from 5 s (8 atoms, 480 k-points) to 41 s (8 atoms, 588 k-points, spin-polarised) on 16 vCPUs, summing to 8.3 min.", "r²SCAN relaxation, 6 runs (spin-polarised): from 27 s (16 atoms, 441 k-points, 2 steps) to 1.8 min (8 atoms, 1,008 k-points, 7 steps) on 16 vCPUs, summing to 7.0 min.", "r²SCAN single point with band energies, 2 runs (16 atoms, 441 k-points, spin-polarised): 69 s (bands at 291 k-points) and 89 s (bands at 292 k-points) on 16 vCPUs (Intel Xeon).", "Together these used 4.8 vCPU-hours."]}}